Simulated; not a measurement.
{"formula": "TiVCP", "space_group": "P-3m1", "property": "orbital make-up of the electronic states", "method": {"name": "r²SCAN, with Löwdin's projections of the states", "program": "our DFT code", "known_error": "In our tests on 61 crystals, our DFT code and VASP agreed within 0.05 eV on a centre and 1 point on a share nine times in ten, but another choice of orbitals often changes a share by 10 to 60% of itself, and typically moves a centre by 0.1 eV, or by 0.3 for an early metal's d and 0.7 for a metal's p."}, "notes": ["Our DFT code projects the states on free atoms' orbitals, made orthogonal by Löwdin's method, and our own script averages over energy, so counts and shares are approximate.", "A shell's centre is the mean energy of the middle 80% of its filled states, over all its element's atoms, and its marks are the means around their 10% and 90% points. Its count includes its share of the bonds, so a formally empty shell has one too.", "Energies are from the Fermi level, and states are counted down to −17 eV. A shell may have gaps between its marks, so its centre is a mean and needn't be a level. Weight in a distant band can pull a mark far out, and the centre too.", "Densities of states are of both spins, and are converged to about 5%, except beside narrow peaks and in dips. Those at the Fermi level are averaged over about 0.1 eV, so beside a steep edge they take in its tail.", "The rest of the states lies in shells that aren't named, such as most elements' outer s, or in no orbital, as between the atoms. Most metals' empty p shells aren't projected on, so their neighbours' counts and shares take in part of that weight."], "structure": {"cell": {"a": 3.117, "c": 11.174}, "sites": [["Ti", "2d", "1/3", "2/3", 0.1044], ["V", "2d", "1/3", "2/3", 0.4061], ["C", "1a", 0, 0, 0], ["C", "1b", 0, 0, 0.5], ["P", "2d", "1/3", "2/3", 0.7386]], "relaxed_in": "r²SCAN", "starting_structure": "a calculated one from the Open Quantum Materials Database"}, "values": {"filled_shells": {"Ti 3d": {"electrons_per_atom": 2.9, "centre_eV": -2.98, "lower_mark_eV": null, "upper_mark_eV": -0.7}, "V 3d": {"electrons_per_atom": 3.9, "centre_eV": -3.09, "lower_mark_eV": -7.3, "upper_mark_eV": -0.8}, "C 2p": {"electrons_per_atom": 3.4, "centre_eV": -4.03, "lower_mark_eV": -5.9, "upper_mark_eV": -2.6}, "P 3p": {"electrons_per_atom": 3.7, "centre_eV": -4.02, "lower_mark_eV": -6.5, "upper_mark_eV": -1.5}}, "states_at_the_fermi_level_per_eV_per_atom": 0.26, "mean_states_per_eV_per_atom_in_ranges_from_the_fermi_level": {"−1.5 to 0 eV": 0.39, "−0.3 to 0 eV": 0.16, "0 to 0.3 eV": 0.44, "0 to 1.5 eV": 0.73}, "shares_at_the_fermi_level_percent": {"V 3d": 43, "Ti 3d": 43, "P 3p": 8, "C 2p": 3, "the rest": 3}, "states_at_the_fermi_level_per_eV_per_atom_of_its_element": {"Ti 3d": 0.45, "V 3d": 0.45, "C 2p": 0.033, "P 3p": 0.079}}, "ground_state": {"method": "r²SCAN", "program": "our DFT code", "energy_above_hull_meV_per_atom": 0, "magnetic_order": "none"}, "notes_on_the_results": {"notes": ["Part of Ti 3d lies far down, among the s bands, which pull its lower mark down to −7.9 eV, so that isn't given as a value.", "Within 1.5 eV of the Fermi level the density of states, per eV and atom and averaged over about 0.1 eV, is highest (1.22) at +1.20 eV. Within 1.5 eV of the Fermi level it is lowest (0.15) at −0.15 eV."]}, "run_times": {"this_property": ["Our DFT code, r²SCAN single point with density of states (8 atoms, 676 k-points, 3,456-point k-mesh for the density of states): 10 s on 16 vCPUs (AMD EPYC)."]}}